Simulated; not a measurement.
{"formula": "BaCaMn2Cl8", "space_group": "P-3", "property": "band gap", "method": {"name": "HSE06, without phonons or spin–orbit coupling", "program": "dft"}, "notes": ["Whether the gap is direct is judged in the zone of the magnetic cell, which is twice as large as the crystal's primitive cell and folds its bands.", "Excitations within a partly filled d shell can absorb light far below this gap.", "The remaining notes are on the crystal's structure and ground state.", "r²SCAN+U+rVV10 can choose the wrong magnetic order, or give one to a crystal that really has none."], "caution": "The crystal's structure or ground state is in some doubt; see the notes after the results.", "values": {"band_gap_eV": 5.45, "gap_type": "indirect, but nearly direct", "least_direct_gap_eV": 5.47, "sizes_of_the_largest_moments_within_atomic_spheres_μB": {"Mn": 4.31}}, "structure": {"cell": {"a": 6.378, "c": 9.174}, "sites": [["Ba", "1a", 0, 0, 0], ["Ca", "1b", 0, 0, 0.5], ["Mn", "2d", "1/3", "2/3", 0.2551], ["Cl", "2d", "1/3", "2/3", 1], ["Cl", "6g", 0.0267, 0.3303, 0.6926]], "relaxed_in": "r²SCAN+U+rVV10 (U = 1.7 eV on Mn)", "starting_structure": "a calculated one from the Alexandria database"}, "ground_state": {"method": "r²SCAN+U+rVV10", "program": "dft", "energy_above_hull_meV_per_atom": 114, "band_gap_eV": 4.6, "magnetic_order": "antiferromagnetic", "kind_of_order_is_decided_in_this_method": false}, "notes_on_the_results": {"notes": ["The remaining notes are on the crystal's structure and ground state.", "The magnetic order is undecided, since the lowest states are too close to rank with confidence.", "The gap depends on the order: in r²SCAN+U+rVV10 and on the same k-points, another state, with a net moment of 10.0 μB per formula unit, has a gap that is 0.11 eV narrower."], "on_the_method": {"known_error": "We have no test on such salts of divalent manganese, and in our tests on ten ionic halides without moments, to which it gave 4 to 6 eV, HSE06 was 1.1 to 2.6 eV narrower than the measured band gap."}}, "run_times": {"this_property": ["HSE06 single point with band energies (24 atoms, 9 k-points, bands at 4 k-points, spin-polarised): 1.7 min on 16 vCPUs (Intel Xeon)."]}}